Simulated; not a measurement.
{"formula": "Y2Ga9Al", "space_group": "P4/mmm", "property": "plasma frequency and Fermi velocity", "method": {"name": "r²SCAN", "program": "The DFT code and BoltzTraP2 26.3.1", "known_error": "In our tests on 28 metals, its plasma frequencies missed the measured ones by 13% in the median and were mostly too high, most of all in the magnets Fe and FeSn, at 1.7 and 2.6 times the measured."}, "notes": ["BoltzTraP2 interpolated the bands from 10890 irreducible k-points. The sums over the Fermi surface are at 300 K, without spin–orbit coupling. The plasma frequency is Drude's, unscreened. All electrons are taken to have one mean free path λ, which isn't calculated. Correlations that make electrons heavier are left out."], "structure": {"cell": {"a": 4.249, "c": 12.348}, "sites": [["Y", "2g", 0, 0, 0.3251], ["Ga", "1c", 0.5, 0.5, 0], ["Ga", "2e", 0, 0.5, 0.5], ["Ga", "2h", 0.5, 0.5, 0.3409], ["Ga", "4i", 0, 0.5, 0.1462], ["Al", "1a", 0, 0, 0]], "relaxed_in": "r²SCAN", "starting_structure": "a calculated one from the Alexandria database"}, "values": {"plasma_frequency_eV": 5.89, "rms_fermi_velocity_1e5_m_per_s": 8.02, "resistivity_times_mean_free_path_1e-16_ohm_m2": 12.4, "lowest_plasma_frequency_eV": 5.21, "highest_plasma_frequency_eV": 6.21, "resistivity_times_mean_free_path_along_best_axis_1e-16_ohm_m2": 11.7, "resistivity_times_mean_free_path_along_worst_axis_1e-16_ohm_m2": 14.0}, "ground_state": {"method": "r²SCAN", "program": "dft", "energy_above_hull_meV_per_atom": 103, "magnetic_order": "none"}, "notes_on_the_results": {"notes": ["The plasma frequency is 6.21 eV in the ab plane and 5.21 along c, with a root mean square of 5.89. On their own k-mesh, these sums have 0.38 states per eV and atom at the Fermi level.", "The resistivity times λ is 11.7 × 10⁻¹⁶ Ω m² in the ab plane and 14.0 along c, with a harmonic mean of 12.4."]}, "run_times": {"this_property": ["r²SCAN single point with band energies (12 atoms, 196 k-points, bands at 45 k-points): 16 s on 4 vCPUs (AMD EPYC).", "r²SCAN single point with band energies, 18 runs (12 atoms, 196 k-points): from 9 s (bands at 105 k-points) to 76 s (bands at 2,024 k-points) on 16 vCPUs, summing to 10 min.", "BoltzTraP2, band interpolation and Boltzmann transport, 5 runs (12 atoms): from 6 s (7 bands, 45 irreducible k-points) to 27 s (8 bands, 1,496 irreducible k-points) on 4 vCPUs (AMD EPYC), summing to 63 s.", "BoltzTraP2, band interpolation and Boltzmann transport, 2 runs (12 atoms, 8 bands): 82 s (4,048 irreducible k-points) and 13 min (10,890 irreducible k-points) on 32 vCPUs.", "Together these used 10 vCPU-hours."]}}